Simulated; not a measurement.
{"formula": "ErAl3(BO3)4", "space_group": "R32", "property": "electric field gradients and quadrupole couplings", "method": {"name": "r²SCAN", "program": "our DFT code", "known_error": "In our tests on 74 crystals, 83 quadrupole couplings of various elements lay typically 10% from the measured ones, and within 25% four times in five, though small ones can be far off."}, "notes": ["The gradients are for atoms at rest. Vzz is the tensor's principal value of largest size. A coupling is the size of eQVzz/h, for the isotope's tabulated quadrupole moment Q (Stone, IAEA, INDC(NDS)-0833, 2021). A site's number counts its element's sites in the structure's order.", "Any hyperfine field from the 4f moments of Er is left out.", "The remaining notes are on the crystal's structure and ground state.", "Er is calculated as trivalent, with its 4f electrons held in the core, so their moment and levels are left out. Its PAW file is pslibrary's, regenerated with an added f projector that was set by agreement with VASP.", "The gap in r²SCAN is usually too narrow, but the 4f levels that are left out, above all Pr's and Tb's, can really lie inside a wide gap, and make the real one narrower still."], "caution": "Some of these results are doubtful; see the notes after them.", "values": {"sites": {"Er": {"Vzz_1e21_V_per_m2": null}, "Al": {"Vzz_1e21_V_per_m2": -0.35, "asymmetry": 0.25, "Vzz_axis": "at 46° to its shortest bond (to O)", "isotope": "27Al", "quadrupole_coupling_size_MHz": 1.26, "highest_NQR_line_MHz": 0.373}, "B1": {"Vzz_1e21_V_per_m2": 2.99, "asymmetry": 0.0, "isotope": "11B", "quadrupole_coupling_size_MHz": 2.94, "highest_NQR_line_MHz": 1.47}, "B2": {"Vzz_1e21_V_per_m2": 2.85, "asymmetry": 0.06, "isotope": "11B", "quadrupole_coupling_size_MHz": 2.8, "highest_NQR_line_MHz": 1.4}, "O1": {"Vzz_1e21_V_per_m2": -6.27, "asymmetry": 0.85, "isotope": "17O", "quadrupole_coupling_size_MHz": 3.88, "highest_NQR_line_MHz": 1.05}, "O2": {"Vzz_1e21_V_per_m2": -8.27, "asymmetry": 0.65, "isotope": "17O", "quadrupole_coupling_size_MHz": 5.12, "highest_NQR_line_MHz": 1.43}, "O3": {"Vzz_1e21_V_per_m2": -6.41, "asymmetry": 0.89, "isotope": "17O", "quadrupole_coupling_size_MHz": 3.97, "highest_NQR_line_MHz": 1.07}}}, "structure": {"cell": {"a": 9.269, "c": 7.2}, "sites": [["Er", "3a", 0, 0, 0], ["Al", "9d", 0.5556, 0, 0], ["B", "3b", 0, 0, 0.5], ["B", "9e", 0.4435, 0, 0.5], ["O", "9e", 0.5918, 0, 0.5], ["O", "9e", 0.8512, 0, 0.5], ["O", "18f", 0.0328, 0.2159, 0.1867]], "relaxed_in": "r²SCAN", "starting_structure": "a measured one from the Crystallography Open Database"}, "ground_state": {"method": "r²SCAN", "program": "our DFT code", "energy_above_hull_meV_per_atom": 0, "magnetic_order_without_4f_moments": "none"}, "notes_on_the_results": {"notes": ["In 10²¹ V/m², Vzz comes out as −10.1 (asymmetry 0.00) at Er. That isn't given as a value, since the 4f electrons are frozen as a round shell, which leaves out their own gradient.", "By Löwdin's projections, Al's p orbital along the axis of Vzz holds 0.42 electrons, and the two across it 0.39 each on average. These counts move charge from anions to cations, so they compare only between sites with like neighbours, and to about 0.03 electron. In our tests an imbalance of under 0.2 electron followed the gradient poorly.", "Where the asymmetry is near 1, Vzz's sign and axis say little."]}, "run_times": {"this_property": ["Our DFT code, r²SCAN single point with electric field gradients (20 atoms, 208 k-points): 23 s on 4 vCPUs (AMD EPYC).", "Our DFT code, r²SCAN single point (20 atoms, 208 k-points): 20 s on 4 vCPUs (AMD EPYC).", "Together these used 2.9 vCPU-minutes."]}}